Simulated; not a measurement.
{"formula": "Sr8Ni3N8", "space_group": "C2/m", "property": "effective masses", "method": {"name": "r²SCAN without spin–orbit coupling or phonons, as the bare bands' conductivity masses, averaged over each edge's carriers at 300 K", "program": "The DFT code and BoltzTraP2 26.3.1"}, "notes": ["A carrier's mass is the harmonic mean over directions.", "The distance to the next band is the least at one k-point, among the states within 0.1 eV of the edge.", "The moments are held in their order, which a real crystal may have lost at 300 K. Another order, even of nearly the same energy, can halve or double a heavy mass.", "Values are capped at 50 mₑ. A heavier mass is only rough, and the interpolation's noise can make it far too light.", "The remaining notes are on the crystal's structure and ground state.", "r²SCAN can choose the wrong magnetic order, or give one to a crystal that really has none."], "caution": "Some of these results are doubtful; see the notes after them.", "values": {"electron_mass_mₑ": 5.9, "electron_masses_by_direction_mₑ": {"along b": 2.2, "at 13° from [10−1]": 31, "at 33° from the normal to the ab plane": 42}, "electron_density_of_states_mass_mₑ": 8.6, "effective_density_of_conduction_states_at_300_K_per_cm3": 6.3e+20, "distance_to_the_next_conduction_band_of_its_spin_eV": 0.0, "hole_mass_mₑ": 2.1, "hole_masses_by_direction_mₑ": {"along b": 0.79, "along a": 6.4, "normal to the ab plane": "over 50"}, "hole_density_of_states_mass_mₑ": 4.4, "effective_density_of_valence_states_at_300_K_per_cm3": 2.3e+20, "distance_to_the_next_valence_band_of_its_spin_eV": 0.0}, "structure": {"cell": {"a": 18.571, "b": 5.285, "c": 7.489, "beta": 105.54}, "sites": [["Sr", "4i", 0.097, 0, 0.4602], ["Sr", "4i", 0.17, 0, 0.9801], ["Sr", "4i", 0.3012, 0, 0.6792], ["Sr", "4i", 0.4699, 0, 0.2462], ["Ni", "2a", 0, 0, 0], ["Ni", "4i", 0.3115, 0, 0.2868], ["N", "4i", 0.0262, 0, 0.7938], ["N", "4i", 0.22, 0, 0.3345], ["N", "4i", 0.3234, 0, 0.0601], ["N", "4i", 0.3981, 0, 0.4956]], "relaxed_in": "r²SCAN", "starting_structure": "a calculated one from the Materials Project"}, "ground_state": {"method": "r²SCAN", "program": "dft", "energy_above_hull_meV_per_atom": 92, "magnetic_order": "antiferromagnetic"}, "notes_on_the_results": {"notes": ["Holes: 0.79 mₑ along b, 6.42 along a and 120 normal to the ab plane, with a harmonic mean of 2.10. Their density-of-states mass, with all bands and valleys, is 4.39 mₑ. At the edge's own wavevector, the next band of its spin lies 0.22 eV lower. Among the states within 0.1 eV of the edge, that vertical distance falls to zero.", "The gap of these bands, 0.32 eV, is well under HSE06's, 1.38, but HSE06 can overstate the gaps of such compounds, so either may be the nearer.", "The real crystal may be a metal, without these band edges.", "The magnetic cell is twice as large as the crystal's primitive cell. That folds the bands, so the next band can be the same one, brought from another wavevector.", "The remaining notes are on the crystal's structure and ground state.", "Against the structure on which the magnetic orders were first compared, the lowest one's relaxation shifts atoms by up to 0.04 Å.", "Without a U, the gap in r²SCAN of a compound with moments on an open d shell can be several times too narrow."], "on_the_method": {"known_error": "We have no test on magnets or on bands as narrow as its electrons', whose masses depend strongly on the functional, and whose real carriers often hop as small polarons."}}, "run_times": {"this_property": ["r²SCAN single point with band energies, 8 runs (38 atoms, 60 k-points, spin-polarised): from 45 s (bands at 1 k-point) to 6.8 min (bands at 160 k-points) on 16 vCPUs (Intel Xeon), summing to 33 min.", "BoltzTraP2, band interpolation and Boltzmann transport (38 atoms, 24 bands, 568 irreducible k-points): 11 s on 4 vCPUs (Intel Xeon).", "Together these used 8.9 vCPU-hours."]}}